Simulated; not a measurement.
{"film": "amorphous In–Zn oxide (In:Zn = 1:2)", "defect": "an oxygen vacancy", "series": "Oxygen vacancies in amorphous In–Zn oxide (In:Zn = 1:2), from site to site", "method": "Plane-wave PAW DFT in our DFT code, at the one k-point (¼, ¼, ¼) and at the film's own fixed lattice. r²SCAN found the structures, with the middle of a smooth cutoff at 330 eV in the searches and then at 540 eV. HSE06, DD-PBE0 and HISS are single points at those structures, at 510 eV. DD-PBE0 has 1/ε∞ = 0.249 of exact exchange, by the film's calculated ε∞, and HISS is a double range-separated hybrid. An even number of electrons was relaxed without spin, and then tested for a lower magnetic state in r²SCAN, but in the hybrids only at saddles with a narrow gap. \"HSE06, relaxed\" is no single point, but has each structure converged again in HSE06. At each charge DFT relaxed starting structures about the site, and for a full shell that stayed there a learned potential proposed more. The lowest form at the site was taken, which needn't be the lowest in the cell. Where hops were searched, it then settled, step by step, into any lower minimum that it reaches with its electrons kept, either over less than 0.2 eV or, if that minimum is no hop away, by a way no higher than its lowest hop. Values are for the settled form unless they say otherwise. A vacancy lies at that O site of the perfect film which is left over when all O are matched to those by the least movement, so it can move while trapped electrons stay on some of the same metals. An ionised one often settles at another site, and its main level then includes that move. Annealing, which wasn't done, would let an ionised one find lower sites and the glass close up further about it, and so raise its levels. A formation energy has the Fermi level at the conduction edge, counts O from ½O₂ and H from ½H₂ at rest, and has Kumagai and Oba's correction for a charge's images. A level (q/q′) is the Fermi level at which those charges tie. Levels are counted from the same method's conduction edge in the perfect cell, with its atoms at rest, so a negative one is in the gap and a positive one in the band. That edge is at Γ, from a 2×2×2 mesh. Electrons that spread over more than a quarter of the atoms are the band's, and give no value. Atoms' shares and charges, lengths and harmonic wavenumbers are r²SCAN's. A free energy adds the ideal gas and three modes for each atom that comes or goes, and no other change in the film's vibrations or edges. To see whether the glass itself had relaxed, each full shell's form was undone, with any missing O put back in the best of up to 25 holes. A form one hop away wasn't, and may include such a gain. It's the end of one of the lowest few hops, and others may end lower. In, Ga and Zn count as bonded to O within 2.65, 2.35 and 2.5 Å, and to H within 2.45, 2.2 and 2.25. A bond to O is broken or made if it passes that by 0.15 Å on both sides. Coordinates are in Å from the O, the vacant site, the H or the middle of two H.", "film's_making": "The film is modelled by 7 cubic, periodic and stoichiometric cells of 156 atoms, with no surface and no hydrogen of their own. A learned potential cooled each from a melt, at 10 K/ps from 1,900 to 700 K, at no pressure. 1 more of this film's cells was dropped for beginning to crystallise. r²SCAN relaxed the cells to zero pressure, though a cube keeps a shear stress of about 1 GPa, and aged them: it put a vacancy (neutral, and +2) or a proton at each O, or a hydride beside each metal atom, relaxed, undid that and relaxed again, and kept any form that was over 0.04 eV lower with no O–O or metal–metal bond. A wider search can still find lower ones. A sputtered or ALD film isn't made so, and its structure may differ.", "known_errors": "At 34 sites r²SCAN's search was repeated with twice the effort and another seed. Of their 60 forms, 49 kept their energy within 0.05 eV. Seven came out lower, by up to 0.4 eV (about 30% of r²SCAN's gap), and four higher, by up to 0.75. Forms in five compositions were relaxed again in cells eight times as large, in r²SCAN at the lower cutoff and with no new search. Some bare vacancies then gave their electrons to the band, and fell by 0.4 to 1.5 eV (30% of r²SCAN's gap or more), so the small cell can hold forms that a film wouldn't. They were all three neutral ones whose filled level lay within 0.3 eV of the conduction edge, three of 13 from there to 0.7, and seven of nine at +1 within 0.6, but none of 13 deeper forms. With electrons kept at the defect, 39 levels moved by 0.05 eV (root mean square; 4% of that gap), and 81 formation energies by 0.06, but 20 others, in which more than five atoms move over 0.5 Å, by 0.18 (15%). At the same structures, 16 r²SCAN levels differed in VASP by 0.04 eV, and 40 formation energies by 0.07 (root mean squares; 3 and 5% of the gap). From each method's conduction edge, 29 levels lay on average 0.57 eV higher in r²SCAN than in the RPA with G₀W₀'s edge, and 0.40 higher in HSE06 (19 and 14% of G₀W₀'s gap). DD-PBE0's and HISS's differed from the RPA's by 2 and 5% of it (root mean squares), though their gaps are 17% wider. Where the ionised vacancy barely stays at its site, how far it settles depends on the search. ", "lab_check": "We found no measured thermodynamic level or formation energy of this defect in an amorphous film, so those and their trends with composition are unchecked. In crystalline ZnO, each method makes the vacancy deep, with no stable +1 charge, as is observed. Its filled level's depth there was 32% (1.0 eV) less than its absorption peak's energy in HSE06, which misses our bar of 0.8 eV, and 9 to 11% less in DD-PBE0 and HISS. With no bar set, 53 neutral vacancies' filled levels in amorphous InGaZnO₄ were compared with the mean optical depths of states in two sorts of transistor, which were put down to vacancies only by comparison with DFT. On average HSE06's were 17 and 31% too shallow, DD-PBE0's 36 and 13% too deep, and HISS's within 15%. HSE06's gap of amorphous InGaZnO₄ is 21% under measured ones, and DD-PBE0's and HISS's are 8 to 9% over.", "cell": {"atoms": "In24 Zn48 O84", "side_Å": 12.48, "film's_density_g/cm³": 6.17}, "site": "cell 4, site 102 (Zn5), an O that was chosen at random, apart from its cell's others", "that_O_in_the_perfect_film": {"its_metals_(and_how_many_O_each_has)": "Zn at 1.93 Å (3 O), Zn at 2.07 Å (4 O), Zn at 2.07 Å (4 O), Zn at 2.15 Å (4 O), Zn at 2.16 Å (4 O)", "Bader_charge_e": -1.29, "electron's_potential_energy_over_the_mean_at_O_eV": -0.53, "atoms_within_3.5_Å_xyz": "O 0.00 0.00 0.00; Zn 0.42 -1.87 0.21; Zn 1.96 0.42 0.52; Zn -1.93 -0.32 -0.68; Zn 0.00 1.75 -1.25; Zn -0.53 -0.04 2.09; O 1.42 -0.39 2.27; O 1.41 1.07 -2.34; O -1.33 -0.65 -2.56; O -2.74 1.18 0.20; O 0.27 3.12 0.17; O -1.26 -1.83 2.22; O 2.24 -2.47 0.10; O -1.16 1.68 2.66; In 0.68 -0.85 -3.22; O -2.60 -2.16 -0.48"}, "cell's_gap_eV": {"r²SCAN": 0.91, "HSE06": 2.02, "DD-PBE0": 2.7, "HISS": 2.91, "HSE06, relaxed": 2.09}, "calculated_static_permittivity_in_the_correction": 14.1, "charges": [{"charge": "+2", "starting_structures": "27, of which 8 went to another place or bonding", "has_settled_at_another_O_site": {"its_metals_(and_how_many_O_each_has)": "Zn at 2.00 Å (4 O), Zn at 2.00 Å (4 O), Zn at 2.04 Å (4 O), In at 2.17 Å (6 O)", "Bader_charge_e": -1.29, "electron's_potential_energy_over_the_mean_at_O_eV": 0.15}, "from_the_chosen_site_Å": 2.71, "film's_change": {"furthest_move": "O by 2.77 Å", "move_over_0.5_Å": "3 O and 4 Zn", "bonds_broken": "2 In–O and 3 Zn–O", "bonds_made": "7 Zn–O"}, "atoms_within_3.5_Å_xyz": "O 0.23 1.42 -0.46; Zn -1.74 0.75 -0.31; Zn 0.50 0.43 -2.21; In 0.72 1.57 1.55; O -2.29 -1.11 0.01; O 1.44 -0.40 2.11; Zn -1.29 -1.55 -1.71; O -1.50 0.37 -2.29; O 0.65 -1.70 -2.18; Zn 1.88 -1.99 0.96; Zn -1.29 -2.46 1.08; O 0.42 -3.18 0.42; O -1.54 -1.34 2.75; O -1.02 1.88 2.74; O -2.64 2.25 0.43", "formation_energy_eV": {"r²SCAN": 1.33, "HSE06": 1.35, "DD-PBE0": 1.97, "HISS": 2.25, "HSE06, relaxed": 1.41}, "of_which_the_images'_correction_in_r²SCAN_eV": 0.28}, {"charge": "+1", "starting_structures": "6, of which 6 gave electrons to the conduction band", "no_form": "r²SCAN found none here, and the hybrids weren't tried."}, {"charge": "0", "starting_structures": "40, of which 9 gave electrons to the conduction band", "trapped_electrons": {"of_the_highest_filled_level": "Zn with 2 O has 17% (and gains 0.53 e), Zn with 3 O has 14% (and gains 0.40 e), Zn with 3 O has 6% (and gains 0.16 e)", "closest_of_those_metals": "Zn–Zn at 2.47 Å, against 2.95 in the perfect film"}, "film's_change": {"furthest_move": "Zn by 0.86 Å", "move_over_0.5_Å": "1 Zn and 3 O", "bonds_broken": "1 In–O and 1 Zn–O", "bonds_made": "1 In–O and 2 Zn–O"}, "atoms_within_3.5_Å_xyz": "Zn -1.57 -0.48 -0.51; Zn 0.44 -1.77 0.14; Zn -0.59 -0.16 1.94; Zn 2.05 0.44 0.32; O 1.43 0.75 -1.63; Zn 0.04 2.00 -1.43; O 1.39 -0.30 2.05; O -2.56 1.08 0.04; O -1.35 -0.65 -2.53; O 0.19 3.14 0.16; O -1.09 1.56 2.65; In 0.68 -0.90 -3.08; O 2.25 -2.41 0.23; O -1.37 -1.89 2.34; O -2.64 -2.21 -0.46", "trapped_electrons'_Kohn–Sham_level_eV": {"r²SCAN": -0.13, "HSE06": -0.63, "DD-PBE0": -1.27, "HISS": -1.08, "HSE06, relaxed": -0.71}, "formation_energy_eV": {"r²SCAN": 3.45, "HSE06": 3.29, "DD-PBE0": 3.31, "HISS": 3.73, "HSE06, relaxed": 3.3}}], "level_(+2/0)_from_the_conduction_edge_eV": {"r²SCAN": 1.06, "HSE06": 0.97, "DD-PBE0": 0.67, "HISS": 0.74, "HSE06, relaxed": 0.94}, "stable_charge_at_the_conduction_edge,_before_any_hop": {"r²SCAN": "+2", "HSE06": "+2", "DD-PBE0": "+2", "HISS": "+2", "HSE06, relaxed": "+2"}, "those_methods_agree_on_it": true, "notes": ["At charge +2, a plain relaxation, as the O left it, took the vacancy to another site, and lower than its form at the chosen site settled, so it settled from there instead.", "At charge 0, in r²SCAN, the highest filled level lies over the conduction edge or within 0.3 eV of it, so in a larger cell the band may take its electrons."], "note_on_the_runs": "A run of rough relaxations has up to four, with the time of all and the steps of the longest.", "run_times": ["rough r²SCAN relaxations of a search, in our DFT code, 51 runs (155 to 156 atoms): 106 to 2,259 s each on 4 vCPUs (AMD EPYC, Intel Xeon).", "relaxations with a learned potential, and not DFT, 2 runs (155 atoms): 7 to 8 s each on one shared H100.", "r²SCAN relaxation and single point, in our DFT code, 5 runs (155 to 156 atoms): 139 to 441 s each on 8 vCPUs (AMD EPYC, Intel Xeon).", "single points in HSE06, DD-PBE0, HISS, with the search for lower states, in our DFT code, 3 runs (155 atoms): 40 to 59 s each on one H100.", "HSE06 relaxation and single point, in our DFT code, 3 runs (155 atoms): 21 to 28 s each on one H100.", "the molecule O₂ in each method, in our DFT code (2 atoms): 65 s on one H200.", "r²SCAN force constants by finite differences, in our DFT code (156 atoms): 144 s on 8 vCPUs (AMD EPYC).", "rough r²SCAN relaxations of a search, in our DFT code (156 atoms): 7 s on one H200.", "r²SCAN relaxation and single point, in our DFT code (156 atoms): 18 s on one H200.", "single points in HSE06, DD-PBE0, HISS, with the search for lower states, in our DFT code (156 atoms): 35 s on one H200.", "HSE06 relaxation and single point, in our DFT code (156 atoms): 27 s on one H200.", "single points in r²SCAN, HSE06, DD-PBE0, HISS, with the search for lower states, in our DFT code (156 atoms): 111 s on one H200.", "single points in HSE06, with the search for lower states, in our DFT code (156 atoms): 34 s on one H200."]}